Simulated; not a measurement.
{"fragment": "CH3CHCCCH2", "formula": "C5H6", "face": "CsCl-type RuSi(110)", "about": "Part of a network of reactions for the thermal atomic layer deposition of RuSi on itself. The slab was cut from the crystal at rev-vdW-DF2's lattice (a = 2.931 Å), and is 6.3 Å thick, with its lowest 50% of atoms held and Ru and Si outermost. In rev-vdW-DF2 it had the lowest surface energy of 8 endings of 5 low-index faces that aren't polar, each in its smallest cell, at chemical potentials midway between those of the film's equilibria with its two neighbouring solids. In rev-vdW-DF2's tests of this slab with Cl, CO and an adatom, a finer k-mesh than the energies' moved an energy of adsorption by up to 0.03 eV (1.5%), a wider cell (where the site was the same) by 0.02 eV (1.1%), and more held layers by 0.04 eV (2.2%), where the percentages are of those energies' mean size. The film is taken to be this form of the crystal, though it may grow in another, or be amorphous.", "method": "Plane-wave PAW DFT. rev-vdW-DF2 made the structures and vibrations, from starts that learned potentials proposed, and r²SCAN+rVV10, optB88-vdW and RPBE are single points on those structures. optB88-vdW is close kin to rev-vdW-DF2, so their agreement shows little, and RPBE has no dispersion, so it binds large fragments too weakly. A star marks what is adsorbed. Each fragment is alone in its cell on a clean face, where a film that grows is crowded and rough. Energies are electronic, with no zero-point energy unless they say so. The slab is Ru32Si32, with its lowest 32 atoms held, in a cell of 0.97 nm² by 22.5 Å, with a dipole correction. Its k-mesh is 2×2 shifted for structures and 3×3 for energies, which are extrapolated from a Gaussian smearing of 0.2 eV. Each energy had a search for lower electronic states. rev-vdW-DF2's also tested for a magnet, and the other methods have spin only where it found one. Free molecules and solids were relaxed in rev-vdW-DF2 too, in cells and meshes of their own, and each method has one cutoff for them and the slab. Atoms count as bonded within 1.22 times the sum of their covalent radii plus 0.1 Å, and hollows of different stacking aren't told apart. Wavenumbers are with the slab held still, so by the reduced mass the stretch of a bond to one of its atoms is too low, by up to about half where that atom is much the lighter.", "search": "The learned potential PET-MAD relaxed 112 starts, which were made by docking it at random sites. It then tried 96 changes to the lowest. Another learned potential relaxed 144 more starts. DFT relaxed 4 of the proposed structures.", "known_errors": ["Against 9 binding energies of H, O and small molecules on Ru, Rh and Ir, derived from measurements, the mean absolute error was 0.33 eV (29% of the mean size) in rev-vdW-DF2, 0.49 (43%) in r²SCAN+rVV10, 0.33 (29%) in optB88-vdW and 0.29 (25%) in RPBE. In rev-vdW-DF2, all of them were too strong. RPBE's error is mostly that of NH₃ and two alkanes, which it binds too weakly or not at all. In rev-vdW-DF2, 7 differences between them of over 0.2 eV (0.61 on average) were 25% off, and 100% had the right sign. So rev-vdW-DF2 missed our pass mark (0.2 eV and 25%, with differences under 50% off and 85% right in sign). Trends between faces are barely tested. No measured case had a halogen, a precursor or a large ligand, or was on Mo or a compound.", "A random 75 early fragments were searched again, about three times as hard and from another seed. In rev-vdW-DF2 that found a state over 0.1 eV lower (3% of a mean formation energy) in 6 of them, by at most 0.8 eV. The larger ones among them had had about 50 to 65 starts on PET-MAD, where later ones have 112."], "adsorption_energy_eV": {"reaction": "CH3CHCCCH2(g) → CH3CHCCCH2*", "rev-vdW-DF2": -2.47, "r²SCAN+rVV10": -2.74, "optB88-vdW": -2.36, "RPBE": -1.0, "range": "1.74 eV, 81% of their mean size (0.38 eV without RPBE)", "signs": "agree"}, "formation_energy_eV": {"reaction": "5 CH4(g) → CH3CHCCCH2* + 7 H2(g)", "rev-vdW-DF2": 4.99, "r²SCAN+rVV10": 5.54, "optB88-vdW": 5.01, "RPBE": 6.79, "range": "1.80 eV, 32% of their mean size (0.55 eV without RPBE)", "signs": "agree"}, "desorption": {"about": "Whole, by detailed balance with an ideal gas, assuming that every collision sticks with no barrier, on 15 sites a nm². It may react sooner. The adsorbate's atoms vibrate harmonically on a rigid slab, with imaginary modes and those under 50 cm⁻¹ raised to that, which understates the entropy of what is loosely bound.", "°C": [200, 300, 400], "rev-vdW-DF2_zero_point_change_on_adsorbing_eV": 0.09, "free_energy_of_adsorption_at_10_Pa_eV": {"rev-vdW-DF2": [-0.91, -0.59, -0.28], "r²SCAN+rVV10": [-1.19, -0.87, -0.56], "optB88-vdW": [-0.8, -0.48, -0.17], "RPBE": [0.56, 0.88, 1.19]}, "log10_rate_constant_per_s": {"rev-vdW-DF2": [-5.7, -1.2, 1.8], "r²SCAN+rVV10": [-8.6, -3.7, -0.3], "optB88-vdW": [-4.5, -0.3, 2.6], "RPBE": [10.0, 11.7, 12.8], "range": [18.6, 15.4, 13.1], "range_without_RPBE": [4.1, 3.4, 2.9]}}, "in_rev-vdW-DF2": {"bonded": "C to 1 Ru (×2); C to 1 Ru and 1 Si (×2)", "bonds_to_the_slab_Å": {"C1–Ru(s)": [2.28], "C4–Si(s)": [1.88], "C4–Ru(s)": [2.29], "C5–Si(s)": [1.88], "C5–Ru(s)": [2.29], "C6–Ru(s)": [2.33]}, "own_bonds_Å": {"C1–C4": 1.4, "C4–C5": 1.48, "C5–C6": 1.4, "C6–C8": 1.5}, "bader_charge_e": -1.52, "bader_charges_e": {"C1": -0.12, "C4": -0.75, "C5": -0.75, "C6": -0.08, "C8": 0.04}, "work_function_eV": {"clean": 5.14, "with_it": 4.53}, "d_band_centre_of_the_bonded_atoms_when_clean_eV": -1.33, "largest_move_of_a_slab_atom_Å": 0.22, "wavenumbers_cm-1": "105 123 196 207 241 286 321 323 420 457 553 682 720 823 869 880 930 1008 1066 1098 1241 1326 1354 1408 1426 1440 1464 2922 2988 3004 3012 3027 3096", "poses_and_their_eV_above_it_on_the_structures_mesh": [["C to 1 Ru (×2); C to 1 Ru and 1 Si (×2)", 0.0], ["C to 1 Ru (×2); C to 1 Ru and 1 Si (×2)", 0.06], ["C to 1 Ru (×2); C to 1 Ru and 1 Si", 0.14], ["C to 1 Ru (×2); C to 1 Ru and 1 Si", 0.26]], "structure_Å": "C1 0.00 0.00 2.14; H2 0.04 1.06 2.39; H3 -0.63 -0.62 2.79; C4 1.05 -0.61 1.44; C5 1.27 -2.08 1.44; C6 2.27 -2.72 2.18; H7 2.17 -3.80 2.31; C8 3.12 -2.01 3.20; H9 4.08 -2.52 3.33; H10 3.31 -0.96 2.93; H11 2.60 -2.02 4.18; Ru(s) -0.58 -0.04 -0.06; Si(s) 2.14 0.01 0.05; Si(s) 0.18 -2.68 0.03; Ru(s) 2.90 -2.66 -0.07"}, "run_times": ["a search for a fragment's poses with the learned potential PET-MAD (75 atoms): 564 s on 16 vCPUs (AMD EPYC).", "relaxations with a learned potential, and not DFT (75 atoms): 21 s on one shared H100.", "rev-vdW-DF2 relaxation of a slab, 5 runs (64 to 75 atoms): 22 to 305 s each on 16 vCPUs (AMD EPYC, Intel Xeon).", "rev-vdW-DF2 single point on a slab, with a search for lower electronic states, 3 runs (64 to 75 atoms): 13 to 148 s each on 16 vCPUs (AMD EPYC).", "r²SCAN+rVV10 single point on a slab, with a search for lower electronic states, 2 runs (64 to 75 atoms): 57 to 189 s each on 16 vCPUs (AMD EPYC, Intel Xeon).", "optB88-vdW single point on a slab, with a search for lower electronic states, 2 runs (64 to 75 atoms): 25 to 112 s each on 16 vCPUs (AMD EPYC, Intel Xeon).", "RPBE single point on a slab, with a search for lower electronic states, 2 runs (64 to 75 atoms): 15 to 36 s each on 16 vCPUs (AMD EPYC).", "rev-vdW-DF2 force constants of an adsorbate by finite differences in the DFT code, 2 runs (75 atoms): 286 to 614 s each on 16 vCPUs (AMD EPYC, Intel Xeon)."]}